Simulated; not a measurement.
{"formula": "Mn2NiGe", "space_group": "F-43m", "property": "optical response and colour of a metal", "method": {"name": "r²SCAN", "program": "dft", "known_error": "In our tests on 21 metals, its reflectance near 633 nm missed the measured one by 4 percentage points in the median, but by 19 to 28 in copper, TiN and AuAl₂, and in an earlier test by 38 in VN."}, "notes": ["The spectrum is that of independent particles, without local fields or spin–orbit coupling. The free electrons' damping isn't calculated, but taken as 0.1 eV. The transitions between bands are smeared by 0.1 eV, and their lifetimes, which would smooth peaks and dips, are left out.", "A reflectance is a flat surface's at normal incidence, and the colour is that of its mirror reflection in daylight. They and ε are means over polarisations. The film is free-standing and has that mean ε, and the sunlight is AM1.5G. The sphere is far smaller than the wavelength, and a value for a range is a mean over photon energy. The dip is the lowest clear local minimum from 390 to 750 nm, and its place is only rough.", "These are the figures of the magnetic order that is given, and can change much with that order. The plasma energy and colour can be far off if the moments are false.", "The lowest plasmon is taken as the first energy at which ε₁ rises through zero with an ε₂ under 2, or under 5 if that zero is sharp. The strongest peak of energy loss can lie far higher. Over 8 eV ε₁ often grazes zero, so the plasmon can be many eV wide, and another zero could have counted. Its energy hasn't been tested against measurement.", "The remaining notes are on the crystal's structure and ground state.", "r²SCAN can give a metal moments that are too large, or that the real one lacks, and can choose the wrong order.", "r²SCAN's large moments on Mn made several metals' volumes over 5% too large in our tests."], "structure": {"cell": {"a": 5.91}, "sites": [["Mn", "4a", 0, 0, 0], ["Mn", "4c", 0.25, 0.25, 0.25], ["Ni", "4b", 0.5, 0.5, 0.5], ["Ge", "4d", 0.75, 0.75, 0.75]], "relaxed_in": "r²SCAN", "starting_structure": "a calculated one from the Open Quantum Materials Database"}, "values": {"unscreened_plasma_energy_of_free_electrons_eV": 3.56, "lowest_plasmon_eV": 16.33, "interband_onset_eV": null, "reflectance_percent": {"450 nm": 49, "550 nm": 45, "633 nm": 44, "650 nm": 44}, "permittivity_at_633_nm": {"ε1": 6.8, "ε2": 15}, "dip_in_reflectance": {"wavelength_nm": 510, "reflectance_percent": 43}, "interband_ε2": {"0.5 eV": 35, "0.75 eV": 25, "1 eV": 20, "1.25 eV": 28, "1.5 eV": 18, "2 eV": 15, "3 eV": 16, "5 eV": 9.9}, "colour_CIELAB": {"L*": 72, "a*": 2, "b*": -4, "C*": 5}, "sunlight_absorbed_by_an_opaque_piece_percent": 50, "daylight_through_a_10_nm_film_percent": 28, "absorption_of_a_small_sphere_in_water_um2_per_um3": {"400 to 700 nm": 11, "700 to 1350 nm": 5.7}, "mean_interband_ε2_from_800_to_2500_nm": 25}, "ground_state": {"method": "r²SCAN", "program": "dft", "energy_above_hull_meV_per_atom": 77, "magnetic_order": "ferrimagnetic"}, "notes_on_the_results": {"notes": ["The mean ε₁ first rises through zero at 0.81 eV, but with an ε₂ of 26 that is too damped to count as a plasmon. The lowest zero that is sharp, or has little loss, is the plasmon at 16.33 eV.", "Up to 8 eV, the mean ε₂ of the transitions between bands has local peaks of 29 at 1.3 eV and 21 at 2.8 eV. It is already over 1 at 0.3 eV, the lowest energy that is looked at, so no onset is given. A clear window, in which it stays under 1 just above the plasmon, is looked for only where the plasmon lies under 5 eV.", "The absorption of a small sphere of it in water has no strong, clear peak between 0.5 and 5 eV, but rises to 49 μm² per μm³ by 5 eV. The sphere's plasmon needs ε₁ near −3.5 and a small ε₂."]}, "run_times": {"this_property": ["r²SCAN single point with independent-particle optics (4 atoms, 16×16×16 k-mesh, 65 bands, k·p interpolation between the k-points, spin-polarised): 89 s on 4 vCPUs (Intel Xeon)."]}}